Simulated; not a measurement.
{"formula": "SiS2", "space_group": "I2_12_12_1", "property": "band gap under pressure", "method": {"name": "r²SCAN, from cells of slightly less and more volume with the shape and atoms relaxed, at 0 K", "program": "dft", "known_error": "In our tests of r²SCAN on nine mostly stiff crystals without moments, the gap's dE/d ln V was on average 1.0 eV from the measured one and its dE/dP 7 meV per GPa, though a soft crystal's error per GPa can be many times that."}, "notes": ["The remaining notes are on the crystal's structure and ground state.", "The gap in r²SCAN is typically 20 to 30% too narrow, by our tests."], "caution": "The crystal's structure or ground state is in some doubt; see the notes after the results.", "structure": {"cell": {"a": 5.188, "b": 5.593, "c": 17.843}, "sites": [["Si", "4c", 0, 0.25, 0.0614], ["Si", "4c", 0, 0.25, 0.8122], ["S", "4a", 0.7284, 0, 0.25], ["S", "4b", 0.25, 0.488, 0], ["S", "8d", 0.237, 0.0214, 0.1282]], "relaxed_in": "r²SCAN", "starting_structure": "a calculated one from the Open Quantum Materials Database"}, "values": {"gap_slope_with_pressure_meV_per_GPa": -87.5, "gap_slope_with_log_volume_eV": 2.69, "least_direct_gap_slope_with_log_volume_eV": 2.63, "hydrostatic_bulk_modulus_GPa": 30.8}, "ground_state": {"method": "r²SCAN", "program": "dft", "energy_above_hull_meV_per_atom": 62, "band_gap_eV": 2.84, "magnetic_order": "none"}, "notes_on_the_results": {"notes": ["With 2% less and more volume (steps of 0.02 in ln V), and the shape and atoms relaxed, the pressure changes by +0.65 and −0.58 GPa, which is a bulk modulus of 30.8 GPa. Each 1% of volume changes a by 0.32%, b by 0.71% and c by −0.03%.", "The r²SCAN gap changes by −57 meV when squeezed and by +51 meV when stretched, so dE/d ln V is 2.69 eV and dE/dP is −87.5 meV per GPa.", "The least direct gap changes by −56 meV when squeezed and by +49 meV when stretched, so its dE/d ln V is 2.63 eV and its dE/dP is −85.5 meV per GPa.", "The remaining notes are on the crystal's structure and ground state.", "The crystal lies 62 meV per atom above another structure of this formula, one built by analogy with a form of GeS₂, in space group P2_1/c, whose strongest bonds, judged by their lengths, form layers.", "Another structure of this formula, a measured one (COD 1010272) in space group Ibam, whose strongest bonds, judged by their lengths, form chains, lies 60 meV per atom below the crystal."]}, "run_times": {"this_property": ["r²SCAN relaxation in a fixed cell, 8 runs (12 atoms, 147 k-points): from 7 s (3 steps) to 17 s (4 steps) on 16 vCPUs, summing to 92 s.", "r²SCAN single point with band energies, 3 runs (12 atoms, 36 k-points, bands at 30 k-points): 14 to 15 s each on 4 vCPUs (Intel Xeon), summing to 44 s.", "Together these used 27 vCPU-minutes."]}}